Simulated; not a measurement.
{"formula": "Sr3TeS2", "space_group": "Immm", "property": "point defect", "of": {"defect": "Gd on Sr's site", "site": ["Sr", "4i", 0, 0, 0.3176]}, "method": {"name": "r²SCAN+rVV10 supercell at one k-point, searched from several starting structures in PBEsol, relaxed in VASP, given its energies by single points in our DFT code, corrected for its size, and set against HSE06's band edges, with the 4f electrons of Gd held in the core, as many as Gd³⁺ has, but only in VASP", "program": "VASP 6.6.1 for the supercells' structures, with our DFT code for their energies, our DFT code for the band edges and the permittivity, and pydefect 0.10.1 for the correction", "known_error": "This sort of defect wasn't checked systematically, but donors' levels deeper than 0.1 eV were 0.4 eV from measured ones on average, and anion vacancies' 0.6 eV; any level at which the 4f shell of Gd gains or loses an electron is missing, and so is any charge that needs one; formation energies were 0.5 eV off for Schottky and Frenkel pairs, nearly all in halides, and a like calculation of neutral oxygen vacancies was 0.8 eV off. All those tests but the oxygen vacancies' had VASP's energies for the supercells, and not our DFT code's. The cells weren't relaxed again in our DFT code, which would usually change the energies only slightly."}, "notes": ["Charges from +1 to −1 were calculated, in a supercell of 48 atoms whose images lie 10.8 Å apart. There, at one mean-value k-point, away from Γ, VASP relaxed eleven defect structures with PBEsol, and then, with r²SCAN+rVV10, the best at each charge that the defect held. A relaxation stops, often at its first step in the second functional, once it is predicted to gain under 4 meV more in the first or 8 meV in the second, and that gain is counted. One that runs out of steps may have up to 50 meV left. The size correction (after Kumagai and Oba) uses a static permittivity of 10.6 to 14.2 by axis. Of two sites it is on the one that is lowest at a charge of +1, by 0.06 eV in PBEsol. Its other charges were started only there, and on another site its levels may differ.", "The remaining notes are on the crystal's structure and ground state.", "The gap in r²SCAN+rVV10 is typically 20 to 30% too narrow, by our tests.", "With spin–orbit coupling a gap in r²SCAN+rVV10 is usually too narrow, so it needn't be nearer the real one than the gap without."], "caution": "Some of these results are doubtful; see the notes after them.", "structure": {"cell": {"a": 4.384, "b": 6.296, "c": 13.246}, "sites": [["Sr", "2a", 0, 0, 0], ["Sr", "4i", 0, 0, 0.3176], ["Te", "2d", 0.5, 0, 0.5], ["S", "4j", 0.5, 0, 0.165]], "relaxed_in": "r²SCAN+rVV10", "starting_structure": "a calculated one from the Alexandria database"}, "values": {"host_band_gap_eV": 2.65, "stable_charges": [1, 0], "further_charges_may_be_stable": true, "transition_levels": [{"charges": "+1/0", "above_valence_band_eV": 2.58, "below_conduction_band_eV": 0.06, "kind": "probably a shallow donor"}], "formation_energy_with_fermi_level_at_valence_band_top_eV": {"+1": -1.72, "0": 0.86}, "formation_energy_with_fermi_level_in_mid_gap_eV": -0.39, "growth_for_these_energies": {"favours_the_defect": "most", "chemical_potentials_from_elements_at_0_K_eV": {"Gd": 0.0, "Sr": -0.34}, "in_equilibrium_with": ["the phases into which the crystal would decompose, in its place", "solid SrS from the Materials Project", "solid GdS from the Materials Project"]}, "unpaired_electrons_outside_4f_shells": {"+1": 0, "0": 1}}, "ground_state": {"method": "r²SCAN+rVV10", "program": "our DFT code", "energy_above_hull_meV_per_atom": 55, "magnetic_order": "none"}, "notes_on_the_results": {"notes": ["Aligned by the mean electrostatic potential, HSE06's valence-band top lies 0.30 eV below r²SCAN+rVV10's, and its conduction-band bottom 0.19 eV above r²SCAN+rVV10's, whose gap is 2.16 eV with the supercell's settings. These values leave out spin–orbit coupling, which narrows the ground state's gap by 0.10 eV. Unless it is said below, a deep level stays put while those edges move, so its depth changes by that edge's shift.", "The formation energies and levels are from single points in our DFT code with r²SCAN+rVV10, at the same k-point, on the structures that VASP relaxed: the perfect cell's and the defect's at charges of +1, 0 and −1. The elements' energies are our DFT code's too, as the chemical potentials are. The structures, the spins and the orbitals that decide which states count are VASP's. So are r²SCAN's own gap and band edges above. In our DFT code, Gd's seven 4f electrons are in the valence, with their spins parallel to any others.", "At a charge of 0 the electron has a wide orbital made of the band's own states, so that electron's energy is counted from the conduction-band bottom, and moves with it from r²SCAN to HSE06.", "At a charge of +1, it has 4 S at 2.78 to 2.92 Å and 2 Te at 3.17 Å, where Sr had 4 S at 2.98 to 3.16 Å and 2 Te at 3.26 Å. At a charge of 0, with one unpaired electron, it has 4 S at 2.78 to 2.95 Å and 2 Te at 3.17 Å, where Sr had 4 S at 2.98 to 3.16 Å and 2 Te at 3.26 Å.", "These energies put the crystal 55 meV per atom above its competing phases of other formulas, so it is taken as level with them, which narrows the chemical potentials' range or fixes them.", "In VASP the 4f electrons of Gd are held in the core, so any band edge, level or trapping that they would bring is left out. At a charge of −1 the extra electrons spread widely from each of the search's usual starting structures that settled in PBEsol, whose conduction band lies too low. So four distorted starting structures were relaxed again at a k-point where that band lies 0.73 eV higher. None gave a settled structure with those electrons localised in the gap. A DX centre isn't ruled out.", "With the Fermi level at the valence-band top, the formation energy is 3.75 eV at a charge of −1. By these runs that charge is never stable, and in a larger cell the defect may not keep it.", "With the Fermi level less than 1.72 eV above the valence-band top its energy is below zero, so it would form until it had pushed the Fermi level back. No growth is in equilibrium with so unstable a crystal. Its own atoms' chemical potentials are on average 0.06 eV higher than those that are used, and one element's may be many times that, which would shift the formation energies, but not the levels.", "The level (+1/0) is probably shallow, since nearly all of its depth is the correction for the cell's size. Only the nearest neighbours are listed, so longer bonds may be left out. HSE06 often makes so wide a gap too narrow, by a few tenths of an eV or, in the widest, by over 2 eV, so levels may lie further from one edge or both than is given, and one just inside the true gap may be missed. The edges' error also passes into the formation energies of charged states, and of those with a shallow or localised carrier."]}, "run_times": {"this_property": ["Our DFT code, r²SCAN single point, 2 runs (6 atoms): 6 s (48 k-points) and 10 s (192 k-points) on 4 vCPUs (AMD EPYC).", "Our DFT code, r²SCAN single point with band energies, 3 runs (6 atoms): from 8 s (48 k-points, bands at 24 k-points) to 13 s (48 k-points, bands at 78 k-points) on 4 vCPUs, summing to 31 s.", "Our DFT code, HSE06 single point with band energies (6 atoms, 48 k-points, bands at 2 k-points): 45 s on 16 vCPUs (Intel Xeon).", "Our DFT code, r²SCAN DFPT Γ-point phonons, permittivity and Born charges with their ground state (6 atoms, 72 k-points, further k-points of its own for the field's response): 37 s on 16 vCPUs (Intel Xeon).", "pydefect, finite-size charge corrections, 12 runs: 1 to 3 s each on 4 vCPUs (AMD EPYC), summing to 25 s.", "Our DFT code, r²SCAN+rVV10 single point, 4 runs (48 atoms, 1 k-point): from 66 s to 2.8 min (spin-polarised, charged cell) on 4 vCPUs (Intel Xeon), summing to 8.1 min.", "Our DFT code, r²SCAN+rVV10 single point with band energies (6 atoms, 135 k-points, bands at 4 k-points): 21 s on 4 vCPUs (Intel Xeon).", "Its runs, timed or not, include those on the perfect crystal, and any on an element, but not those behind its hull of competing phases."]}}